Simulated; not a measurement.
{"material": "amorphous Co₅₂B₂₈Cr₂₀", "nominal_atomic_percent": {"B": 28.0, "Co": 52.0, "Cr": 20.0}, "how_its_cells_were_made": "The learned potential PET-OMat-S 1.0 cooled 4 melts of about 100 atoms (starting temperature 2400 to 3000 K) at 66 to 82 K/ps, with its pressure corrected to DFT's, to 45% of their starting temperature, and then to 300 K in a few ps. VASP, in r²SCAN at one k-point, with collinear spin from a ferromagnetic start, then relaxed each glass's atoms and volume at 0 K. So fast a quench leaves more disorder than a real glass has, and the composition may really crystallise or unmix.", "cell": "Number 2 of 3. One cell's values scatter about the glass's.", "atoms_in_the_cell": {"B": 28, "Co": 52, "Cr": 20}, "structure": {"method": "A learned potential's quench, relaxed in r²SCAN by VASP.", "cubic_cell_side_angstrom": 9.89, "positions_angstrom": {"B": [[7.22, 0.35, 0.31], [8.45, 6.87, 2.27], [4.13, 1.01, 5.02], [4.91, 8.1, 7.64], [3.5, 0.57, 0.9], [6.0, 6.51, 4.66], [4.21, 6.29, 1.49], [9.04, 3.94, 1.09], [3.41, 2.79, 2.47], [0.65, 1.0, 8.78], [1.47, 8.22, 1.97], [1.5, 1.97, 3.49], [8.41, 8.64, 7.46], [6.13, 3.23, 0.12], [8.92, 9.54, 3.71], [6.4, 1.74, 1.09], [9.2, 7.17, 6.89], [0.78, 5.62, 3.94], [5.66, 2.83, 7.19], [7.99, 5.73, 7.16], [4.75, 5.2, 4.68], [2.45, 6.44, 6.68], [1.64, 4.78, 9.09], [8.88, 8.73, 2.18], [0.56, 9.36, 4.73], [7.68, 0.0, 6.55], [6.64, 6.76, 9.76], [5.54, 7.8, 2.01]], "Co": [[9.54, 2.48, 2.43], [7.91, 3.22, 4.3], [1.98, 0.88, 5.16], [4.4, 6.85, 3.47], [2.68, 1.99, 9.1], [1.28, 8.22, 6.24], [4.2, 4.37, 6.5], [0.87, 0.09, 2.82], [4.49, 3.51, 8.69], [8.91, 4.02, 6.39], [8.29, 0.47, 8.51], [1.86, 9.5, 0.26], [8.34, 7.03, 8.68], [5.97, 6.12, 8.02], [8.04, 5.64, 0.72], [2.72, 5.47, 4.8], [5.55, 5.11, 0.43], [7.28, 8.24, 1.02], [1.29, 2.32, 6.98], [6.55, 8.79, 8.56], [9.11, 4.97, 2.84], [9.21, 2.51, 8.07], [0.66, 3.02, 0.01], [7.51, 2.08, 6.59], [4.86, 7.61, 9.83], [4.48, 2.28, 0.92], [1.94, 1.83, 1.46], [3.74, 1.87, 6.91], [5.59, 2.56, 5.25], [3.61, 9.14, 6.09], [7.16, 0.56, 4.68], [2.16, 0.24, 7.6], [4.38, 4.51, 2.77], [0.97, 6.43, 8.18], [8.8, 8.56, 5.46], [4.38, 6.89, 6.05], [9.31, 4.74, 8.66], [6.61, 5.98, 2.72], [2.92, 8.02, 8.08], [7.02, 3.98, 8.32], [7.77, 0.74, 2.38], [4.22, 0.04, 8.93], [1.94, 4.41, 7.07], [5.46, 9.85, 1.36], [9.45, 1.44, 4.61], [6.09, 1.56, 8.79], [0.61, 5.37, 0.77], [8.09, 2.39, 0.23], [3.38, 0.81, 3.08], [9.84, 7.6, 0.8], [9.82, 0.43, 6.7], [0.54, 5.97, 5.86]], "Cr": [[3.54, 8.49, 1.8], [2.35, 6.97, 0.26], [0.69, 3.64, 4.78], [6.98, 3.61, 2.04], [0.34, 8.69, 8.53], [6.77, 7.65, 6.33], [3.6, 5.79, 8.48], [8.22, 6.1, 4.82], [1.64, 4.03, 2.7], [7.22, 8.18, 3.58], [2.47, 8.35, 4.06], [5.56, 1.85, 3.17], [6.52, 4.76, 5.88], [3.23, 3.01, 4.59], [3.03, 4.32, 0.74], [2.26, 6.3, 2.52], [5.05, 9.11, 4.02], [0.1, 7.54, 3.52], [5.6, 0.34, 6.66], [9.54, 0.44, 0.71]]}}, "density": {"method": "The volume that VASP's r²SCAN gave after the learned potential's quench.", "known_error": "Against 31 measured amorphous metals it was 3% high on average, and its root-mean-square error in a change was 9%.", "g_per_cm3": 7.57}}